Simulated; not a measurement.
{"formula": "Li2HfTeO6", "space_group": "R3", "property": "elastic stiffness", "method": {"name": "r²SCAN, from the stresses under strains of about 1% with the atoms relaxed, at 0 K", "program": "dft", "known_error": "In our tests of r²SCAN on semiconductors and insulators without moments, the bulk modulus was typically 6% from the measured one (167 crystals), and the shear modulus 4%, mostly too high (57)."}, "notes": ["The constants are the independent ones, in Voigt's notation, with x along a and y in the plane of a and b.", "The first three moduli are a polycrystal's, as Hill's means of Reuss's and Voigt's bounds, and they give the sound speeds and the Debye temperature. The hydrostatic bulk modulus is a single crystal's, in the limit of zero pressure. The minimum conductivity is Cahill's estimate of what vibrations alone would carry in the same solid fully disordered, at high temperature, and isn't the crystal's.", "An elastically stable crystal can still have unstable vibrations.", "The values leave out spin–orbit coupling.", "The remaining notes are on the crystal's structure and ground state.", "The gap in r²SCAN is typically 20 to 30% too narrow, by our tests."], "structure": {"cell": {"a": 5.154, "c": 13.817}, "sites": [["Li", "3a", 0, 0, 0], ["Li", "3a", 0, 0, 0.4906], ["Hf", "3a", 0, 0, 0.2147], ["Te", "3a", 0, 0, 0.7109], ["O", "9b", 0.0045, 0.3751, 0.4521], ["O", "9b", 0.0482, 0.689, 0.292]], "relaxed_in": "r²SCAN", "starting_structure": "a calculated one, made by putting other elements into a structure from the Materials Project or the Crystallography Open Database and relaxing it with the learned potential PET-OMat"}, "values": {"bulk_modulus_GPa": 139, "shear_modulus_GPa": 104, "young_modulus_GPa": 249, "poisson_ratio": 0.2, "elastically_stable": true, "elastic_constants_GPa": {"C11": 258, "C12": 47.4, "C13": 95.1, "C33": 273, "C44": 127, "C14": -29.8, "C15": -13.5}, "density_g_per_cm3": 6.52, "hydrostatic_bulk_modulus_GPa": 138, "bulk_modulus_bounds_GPa": [138, 140], "shear_modulus_bounds_GPa": [98.5, 109], "universal_anisotropy_index": 0.52, "bulk_over_shear_modulus": 1.35, "young_moduli_along_x_y_z_GPa": [214, 214, 213], "linear_compressibilities_along_x_y_z_per_TPa": [2.73, 2.73, 1.76], "longitudinal_sound_speed_km_per_s": 6.52, "transverse_sound_speed_km_per_s": 3.98, "mean_sound_speed_km_per_s": 4.4, "debye_temperature_K": 596, "minimum_lattice_thermal_conductivity_W_per_m_K": 1.7}, "ground_state": {"method": "r²SCAN", "program": "dft", "energy_above_hull_meV_per_atom": 0, "magnetic_order": "none"}, "run_times": {"this_property": ["r²SCAN relaxation in a fixed cell for the elastic constants, 3 runs (10 atoms, 6×6×6 k-mesh): from 16 s (5 steps) to 23 s (6 steps) on 16 vCPUs (AMD EPYC), summing to 57 s.", "r²SCAN relaxation in a fixed cell for the elastic constants, 2 runs (10 atoms, 6×6×6 k-mesh): 23 s (3 steps) and 54 s (6 steps) on 4 vCPUs (Intel Xeon 6975P-C).", "Together these used 20 vCPU-minutes."]}}